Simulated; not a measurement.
{"formula": "Cs2ReO2F4", "space_group": "C2/m", "property": "relaxed structure and formation energy", "method": {"name": "r²SCAN", "program": "dft", "known_error": "On oxides and halides in our tests, it missed measured formation enthalpies by 0.07 eV per atom and volumes by 1% on average. Its competing phases and elements may have used any of our builds. Put on one zero, their energies agreed within 0.13 meV per atom in nine of ten, but about one magnetic run in fifty ended in another state."}, "notes": ["A learned potential took the relaxation's first steps, and DFT finished it. No distortion of lower symmetry was looked for, except any that an order of spins or orbitals brings, so the crystal may be unstable against one.", "The values with spin–orbit coupling rest on a further run, with no atom moved and the spins started along c. All the others leave it out.", "The hull is built from a list of measured and predicted phases of these elements, in the same method. Most of those were relaxed by a learned potential and then loosely by DFT, which in a few left the potential's cell as it was.", "In our tests the cohesive energies of 22 transition metals missed by 0.4 eV per atom on average, and a compound carries its elements' errors in proportion.", "The formation energy is relative to bcc Cs, hcp Re, O₂ molecules and F₂ molecules.", "Our list of phases has no other structure of this formula, so none was compared.", "The magnetic orders were compared without spin–orbit coupling, which is strong on Re, and can change which is lowest.", "r²SCAN can choose the wrong magnetic order, or give one to a crystal that really has none."], "caution": "Some of these results are doubtful; see the notes after them.", "structure": {"cell": {"a": 10.847, "b": 6.288, "c": 5.003, "beta": 91.09}, "sites": [["Cs", "4i", 0.3303, 0, 0.6979], ["Re", "2a", 0, 0, 0], ["O", "4i", 0.1359, 0, 0.2014], ["F", "8j", 0.0711, 0.2261, 0.7829]], "relaxed_in": "r²SCAN", "before_relaxation": {"source": "a calculated one, made by putting other elements into a structure from the Materials Project or the Crystallography Open Database and relaxing it with the learned potential PET-OMat", "space_group": "C2/m", "cell": {"a": 11.032, "b": 6.369, "c": 5.2, "beta": 91.95}, "sites": [["Cs", "4i", 0.3293, 0, 0.6944], ["Re", "2a", 0, 0, 0], ["O", "4i", 0.135, 0, 0.2024], ["F", "8j", 0.0714, 0.2262, 0.79]]}}, "values": {"formation_energy_eV_per_atom": -2.532, "energy_above_hull_meV_per_atom": 67, "cohesive_energy_eV_per_atom": 4.54, "band_gap_eV": 1.87, "gap_is_direct": false, "least_direct_gap_eV": 2.41, "density_g_per_cm3": 5.45, "volume_Å3_per_atom": 18.95, "magnetic_order": "ferromagnetic", "kind_of_order_is_decided_in_this_method": false, "net_moment_μB_per_formula_unit": 1.0, "formation_energy_with_spin_orbit_eV_per_atom": -2.525, "band_gap_with_spin_orbit_eV": 1.79, "dimensions_of_bonding": 3, "is_polar": false, "nearest_neighbours_Å": {"Re–O": 1.77, "Re–F": 1.96, "Cs–F": 3.15}, "neighbours": {"Cs": "8 F at 3.15 to 3.28 Å and 4 O (2 at 3.20, 1 at 3.23 and 1 at 3.32 Å) [distorted CsF₈O₄ anticuboctahedron]", "Re": "2 O at 1.77 Å (180° apart) and 4 F at 1.96 Å [ReO₂F₄ octahedron, angles 87 to 93°]", "O": "1 Re at 1.77 Å and 4 Cs (2 at 3.20, 1 at 3.23 and 1 at 3.32 Å)", "F": "1 Re at 1.96 Å and 4 Cs at 3.15 to 3.28 Å"}, "shortest_distances_of_other_pairs_Å": {"Cs–Re": 3.91}, "lowest_mixture_of_other_formulas": [{"formula": "Cs2ReO3F3", "space_group": "Pnma", "share_of_atoms": 0.667, "formation_energy_eV_per_atom": -2.5, "structure_is_by_analogy": true}, {"formula": "Cs2ReF6", "space_group": "P-3m1", "share_of_atoms": 0.333, "formation_energy_eV_per_atom": -2.798, "structure_is_from": "the Materials Project"}], "energy_above_that_mixture_meV_per_atom": 67}, "notes_on_the_results": {"notes": ["Another state ties with parallel spins, which are shown by convention.", "The lowest orders that were compared lie within 1 meV per magnetic atom of each other, so in this method the crystal would order only below about 10 K, if at all, unless other pairs of spins couple more strongly.", "The magnetic order is undecided, since the lowest states are too close to rank with confidence.", "The gap depends on the order: in r²SCAN and on the same k-points, another state, with opposed spins and no net moment, has a gap that is 0.07 eV wider.", "The band gap runs from the top of the valence bands at a point near k = (0.11, 0.47, −0.27) in the majority spin to the bottom of the conduction bands at the zone-boundary point k = (1, 0, −0.5) in the other. The least direct gap within one spin lies at the zone-boundary point k = (0.5, 0.5, −0.5). Here k is in the reciprocal axes of the conventional cell.", "Without a U, the gap in r²SCAN of a compound with moments on an open d shell can be several times too narrow."]}, "run_times": {"relaxation_and_ground_state": ["r²SCAN single point, 9 runs: from 6 s (9 atoms, 32 k-points, spin-polarised, light settings) to 22 s (18 atoms, 24 k-points, spin-polarised, light settings) on 4 vCPUs (Intel Xeon), summing to 84 s.", "r²SCAN single point, 5 runs (spin-polarised): from 3 s (18 atoms, 24 k-points, light settings) to 19 s (18 atoms, 120 k-points) on 16 vCPUs, summing to 54 s.", "r²SCAN relaxation (9 atoms, 50 k-points, spin-polarised, 5 steps): 8 s on 16 vCPUs (Intel Xeon).", "r²SCAN single point with band energies, 2 runs (9 atoms, 240 k-points, spin-polarised): 9 s (bands at 42 k-points) and 12 s (bands at 108 k-points) on 16 vCPUs (Intel Xeon).", "r²SCAN single point with band energies (9 atoms, 32 k-points, bands at 15 k-points, spin-polarised): 13 s on 4 vCPUs (Intel Xeon).", "r²SCAN+SOC single point with band energies (9 atoms, 32 k-points, bands at 15 k-points): 8 s on 16 vCPUs (Intel Xeon).", "Together these used 31 vCPU-minutes."]}}